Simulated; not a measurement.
{"material": "amorphous SiO₂/largely crystalline HfO₂ with an oxide layer of 75% P and 25% Sr", "family": "dipole layers between amorphous silica and largely crystalline hafnia", "design": {"dopant": "Sr", "codopant": "P", "share": 75}, "added_cations_1e14_per_cm2": {"P": 5.44, "Sr": 1.81}, "method": "Learned potentials made this structure. NEP89 quenched the two films, and PET-MAD relaxed them, and then, with every mass set to 25 u, melted the middle of the stack at 5000 K, held it at 3200 K for 4.5 ps, cooled it to 1400 K in 9 ps and then to 100 K, and relaxed it. r²SCAN at 500 eV (PAW, Γ point, dipole correction) then relaxed it for up to 12 steps, towards 0.12 eV/Å. Atoms tagged 0 stayed where the potentials put them, and those tagged 2 moved as one body. The undoped stacks' and crystalline oxides' values were calculated beforehand in the DFT code, with the same PAW files. A threshold shift is the vacuum step of a blank, which is the same stack with a layer of HfO₂, less this stack's. In trials with P alone, no chain of bonds joined the silica to the hafnia in 3 of 16 cells. The shift of such a cell is that of two separate faces with the oxide between them, and not of a bonded gate stack.", "check_against_measurements": "This method missed its check: for six elements, differences between mean shifts were 0.32 V off, where 0.25 was allowed and predicting no change gives 0.44. That supports a large change's direction, and not its size. The other quantities are unchecked. No measured shift was compared for P. Measured with Sr alone, in other stacks: the most negative of five caps of unknown dose (Kirsch et al., Applied Physics Letters, 2008), whose shifts were 0.25 to 0.6 V in size (Sivasubramani et al., VLSI Symposium 2007).", "limits": "There is no silicon channel, gate metal or fixed charge, and the layer was put at the interface by hand. The potentials have no explicit long-range electrostatics. PET-MAD's energies favour large dipoles more than r²SCAN's do, so it probably exaggerates differences between layers. The slab's free faces can set its gap. The melt's height is fixed by an assumed volume for each oxide, which the added thickness mostly repeats.", "note": "This is one small glass. Its step scatters from glass to glass by 0.6 to 1.2 V, depending on the layer, so only the mean of many is a prediction. A state's shares are as the DFT code divides it among the atoms, and another division would give other shares.", "zero_of_the_shifts": "The blank only adds HfO₂ to HfO₂, which should shift nothing, yet its vacuum step lies 0.26 ± 0.05 V from that of the stack with no layer, for an unknown cause. So the zero of these shifts is unsure by about that much, and those from the blank were mostly more negative than the measured ones.", "threshold_shift_of_all_cells_V": {"mean": -0.526, "standard_error": 0.096, "cells": 126, "mean_from_the_stack_with_no_layer": -0.262}, "r2SCAN": {"vacuum_step_hafnia_less_silica_eV": -0.935, "slab_gap_eV": 4.238, "highest_filled_state_shares": {"O": 0.95, "Si": 0.0, "Hf": 0.04, "P": 0.01, "Sr": 0.0}, "lowest_empty_state_shares": {"O": 0.4, "Si": 0.0, "Hf": 0.6, "P": 0.0, "Sr": 0.0}, "threshold_shift_V": -0.493, "largest_force_left_eV_per_angstrom": 0.599, "dopants": {"P": {"effective_coordination_number": 3.88, "oxygen_bond_angstrom": 1.541, "share_of_its_oxygens_on_Si": 0.21, "share_of_its_oxygens_on_Hf": 0.58}, "Sr": {"effective_coordination_number": 5.54, "oxygen_bond_angstrom": 2.524, "share_of_its_oxygens_on_Si": 0.25, "share_of_its_oxygens_on_Hf": 0.42}}, "Si_O_Si_bridges": 44, "oxygens_on_one_Si": 8, "O_O_bonds": 0}, "structure_from_the_learned_potentials": {"cell_angstrom": [10.5, 10.5, 30.0], "elements": "O Si Si Si O O O Si O O O Si Si O Si O Si Si Si O Si O O Si O O O Si Si O O O O O Si O O Si O O Si O O O O Si O O Si O O O O Si O Si O O O Si Si O O Si O O O O O O O O O O O O O O O Hf O O O Hf O O O Hf O O Hf O Hf O O O O Hf O O O Hf O O Hf O O Hf Hf Hf O O O Hf O Hf O O O O O Hf Hf Hf Hf O O O Hf Hf O O Hf O O O Hf Hf Hf O Hf O O O O P Sr Sr O O O O P O O O O P P P O O O P O O O O O", "tags": "0011110000011011100100011010011000111010011111001101010011111000110111101221211111121212122121112112222112212112212122121212211112221222112122211111111111111111111111111", "positions_angstrom": [[3.377, 3.662, 5.851], [4.443, 4.417, 6.835], [7.035, 6.455, 9.02], [2.383, 10.476, 11.907], [7.14, 7.556, 12.66], [5.869, 6.722, 14.626], [4.053, 10.207, 8.3], [3.452, 9.07, 7.297], [10.32, 10.194, 5.665], [0.429, 7.787, 6.948], [9.6, 4.135, 7.163], [3.242, 9.953, 14.733], [4.344, 0.418, 9.709], [0.727, 4.237, 5.207], [4.482, 7.363, 15.201], [1.218, 4.861, 14.98], [10.461, 8.94, 10.545], [1.226, 7.245, 8.296], [0.24, 4.218, 8.281], [5.9, 5.437, 12.521], [5.361, 7.169, 6.779], [0.87, 9.965, 8.12], [9.397, 2.346, 5.174], [7.952, 8.235, 11.42], [0.684, 1.578, 9.795], [4.699, 8.564, 6.393], [8.291, 1.69, 10.585], [9.644, 3.925, 5.576], [10.428, 0.563, 8.795], [1.192, 9.726, 11.16], [9.542, 10.018, 9.688], [4.219, 6.012, 6.712], [7.773, 5.666, 7.807], [6.551, 6.678, 5.787], [1.223, 2.505, 11.021], [2.416, 9.186, 15.966], [9.792, 3.856, 9.571], [0.819, 9.331, 6.619], [6.979, 4.266, 18.806], [2.749, 7.837, 8.135], [1.814, 3.294, 6.054], [7.886, 7.363, 10.048], [2.079, 1.568, 12.014], [2.358, 9.886, 13.395], [3.244, 6.326, 14.945], [3.441, 8.881, 17.259], [6.019, 4.172, 6.442], [0.948, 5.666, 8.393], [7.022, 0.752, 11.047], [5.923, 0.732, 9.859], [9.992, 1.498, 7.541], [9.53, 8.352, 11.733], [1.41, 1.772, 5.644], [3.714, 3.356, 9.8], [2.364, 9.515, 6.169], [7.235, 5.285, 6.297], [4.406, 8.813, 14.468], [2.221, 3.698, 10.451], [0.533, 7.739, 9.662], [9.016, 3.14, 10.837], [6.193, 4.521, 11.194], [4.112, 3.984, 8.36], [5.928, 7.349, 8.307], [10.37, 1.303, 5.96], [6.179, 5.432, 9.891], [10.351, 3.011, 11.807], [1.483, 3.366, 7.652], [4.902, 3.58, 10.917], [3.745, 10.197, 11.046], [7.742, 4.022, 11.34], [4.416, 7.65, 16.803], [8.346, 4.826, 5.181], [2.031, 5.817, 17.154], [3.394, 5.281, 23.009], [10.393, 0.03, 23.006], [8.672, 1.327, 21.167], [6.892, 7.808, 22.818], [5.037, 3.978, 20.495], [4.978, 2.529, 17.768], [3.388, 7.947, 20.624], [3.682, 6.28, 19.44], [1.47, 1.395, 21.11], [9.94, 1.708, 18.983], [10.394, 3.807, 24.394], [10.388, 4.319, 19.149], [8.642, 2.513, 24.766], [5.814, 5.319, 17.002], [1.643, 1.143, 23.288], [10.397, 6.864, 19.0], [5.142, 7.765, 24.774], [3.394, 3.805, 24.391], [2.898, 3.907, 18.885], [5.145, 1.142, 23.288], [1.559, 3.975, 20.972], [1.594, 6.62, 21.033], [6.963, 1.521, 19.208], [3.392, 2.554, 22.805], [8.435, 0.113, 19.542], [5.13, 1.506, 21.088], [1.647, 4.953, 24.825], [3.393, 0.027, 23.002], [8.643, 6.399, 23.305], [1.642, 2.513, 24.759], [8.082, 8.852, 20.688], [1.608, 5.42, 19.311], [8.644, 10.21, 24.822], [10.394, 5.283, 23.013], [5.027, 0.7, 18.994], [10.392, 9.062, 24.401], [1.848, 10.441, 19.656], [3.139, 1.463, 19.245], [5.143, 2.512, 24.76], [10.386, 2.558, 22.807], [8.745, 5.516, 19.436], [5.144, 4.952, 24.824], [10.39, 7.964, 20.761], [10.384, 7.81, 22.819], [8.641, 7.766, 24.78], [1.683, 9.04, 21.095], [6.892, 2.556, 22.806], [6.521, 9.522, 19.1], [8.643, 1.146, 23.291], [6.782, 2.844, 20.69], [5.146, 6.394, 23.302], [6.895, 3.805, 24.393], [10.287, 9.636, 19.629], [3.871, 9.777, 20.065], [8.969, 6.478, 21.176], [4.812, 2.397, 15.762], [3.393, 9.061, 24.397], [6.895, 5.281, 23.01], [1.644, 10.208, 24.819], [10.315, 2.889, 20.687], [5.142, 10.208, 24.82], [1.641, 7.766, 24.772], [8.645, 4.954, 24.826], [4.684, 4.685, 18.616], [3.211, 2.809, 20.692], [6.894, 9.06, 24.4], [8.433, 5.399, 17.223], [1.644, 6.396, 23.302], [6.894, 0.028, 23.006], [3.391, 7.806, 22.817], [8.528, 3.914, 20.821], [7.348, 9.704, 11.313], [6.808, 8.237, 19.966], [0.248, 8.432, 17.148], [9.477, 3.841, 14.946], [5.662, 3.133, 13.991], [9.077, 0.043, 17.475], [4.358, 10.173, 17.428], [5.547, 7.829, 20.734], [6.683, 1.966, 13.791], [1.054, 0.344, 17.689], [3.59, 0.97, 15.109], [6.279, 1.294, 12.397], [7.281, 7.07, 19.114], [7.147, 4.561, 17.205], [10.225, 1.12, 17.528], [6.807, 6.266, 13.484], [10.227, 2.111, 16.441], [2.398, 8.538, 18.471], [7.227, 3.361, 16.321], [2.432, 5.197, 15.776], [3.458, 4.045, 15.959], [6.288, 1.068, 14.978], [8.13, 2.322, 13.663], [8.011, 5.594, 13.989], [3.555, 1.793, 9.54]]}, "structure_after_r2SCAN": {"cell_angstrom": [10.5, 10.5, 30.0], "elements": "O Si Si Si O O O Si O O O Si Si O Si O Si Si Si O Si O O Si O O O Si Si O O O O O Si O O Si O O Si O O O O Si O O Si O O O O Si O Si O O O Si Si O O Si O O O O O O O O O O O O O O O Hf O O O Hf O O O Hf O O Hf O Hf O O O O Hf O O O Hf O O Hf O O Hf Hf Hf O O O Hf O Hf O O O O O Hf Hf Hf Hf O O O Hf Hf O O Hf O O O Hf Hf Hf O Hf O O O O P Sr Sr O O O O P O O O O P P P O O O P O O O O O", "tags": "0011110000011011100100011010011000111010011111001101010011111000110111101221211111121212122121112112222112212112212122121212211112221222112122211111111111111111111111111", "positions_angstrom": [[3.377, 3.662, 5.851], [4.443, 4.417, 6.835], [7.078, 6.493, 9.014], [2.544, 10.37, 11.901], [7.356, 7.377, 12.512], [6.553, 6.623, 14.684], [4.053, 10.207, 8.3], [3.452, 9.07, 7.297], [10.32, 10.194, 5.665], [0.429, 7.787, 6.948], [9.6, 4.135, 7.163], [3.704, 9.68, 14.526], [4.458, 0.395, 9.691], [0.727, 4.237, 5.207], [5.104, 7.211, 15.143], [1.813, 4.863, 14.977], [10.566, 8.939, 10.552], [1.226, 7.245, 8.296], [0.24, 4.218, 8.281], [6.158, 5.278, 12.642], [5.361, 7.169, 6.779], [0.87, 9.965, 8.12], [9.397, 2.346, 5.174], [8.085, 8.21, 11.346], [0.769, 1.552, 9.763], [4.699, 8.564, 6.393], [8.44, 1.615, 10.488], [9.644, 3.925, 5.576], [10.428, 0.563, 8.795], [1.326, 9.703, 11.122], [9.609, 9.998, 9.72], [4.219, 6.012, 6.712], [7.773, 5.666, 7.807], [6.551, 6.678, 5.787], [1.35, 2.408, 11.013], [3.058, 9.006, 15.898], [9.857, 3.82, 9.574], [0.819, 9.331, 6.619], [8.06, 4.284, 18.737], [2.749, 7.837, 8.135], [1.814, 3.294, 6.054], [8.021, 7.443, 9.911], [2.176, 1.456, 12.031], [2.638, 9.62, 13.309], [3.999, 6.045, 14.944], [4.158, 8.891, 17.163], [6.019, 4.172, 6.442], [0.948, 5.666, 8.393], [7.162, 0.711, 11.005], [6.041, 0.694, 9.83], [9.992, 1.498, 7.541], [9.643, 8.347, 11.734], [1.41, 1.772, 5.644], [3.803, 3.349, 9.818], [2.364, 9.515, 6.169], [7.235, 5.285, 6.297], [4.844, 8.534, 14.216], [2.321, 3.637, 10.492], [0.571, 7.716, 9.673], [9.131, 3.062, 10.824], [6.322, 4.488, 11.217], [4.112, 3.984, 8.36], [5.928, 7.349, 8.307], [10.37, 1.303, 5.96], [6.294, 5.525, 10.005], [10.485, 2.955, 11.786], [1.483, 3.366, 7.652], [5.004, 3.601, 10.906], [3.896, 10.149, 11.019], [7.836, 3.912, 11.278], [5.129, 7.649, 16.707], [8.346, 4.826, 5.181], [2.843, 5.673, 17.138], [4.404, 5.348, 22.915], [11.403, 0.096, 22.912], [9.672, 1.389, 21.04], [7.903, 7.875, 22.725], [6.208, 4.176, 20.586], [5.997, 2.212, 17.464], [4.289, 8.221, 20.644], [4.738, 6.672, 19.453], [2.472, 1.513, 21.03], [10.979, 1.777, 18.868], [11.404, 3.874, 24.301], [11.389, 4.405, 19.094], [9.652, 2.58, 24.672], [6.759, 5.314, 16.988], [2.654, 1.21, 23.195], [11.342, 6.933, 18.953], [6.153, 7.832, 24.68], [4.404, 3.872, 24.298], [4.28, 4.227, 18.864], [6.156, 1.209, 23.195], [2.635, 4.062, 20.787], [2.583, 6.751, 20.939], [7.932, 1.533, 19.113], [4.402, 2.621, 22.711], [9.398, 0.176, 19.394], [6.096, 1.628, 20.923], [2.658, 5.02, 24.732], [4.404, 0.094, 22.909], [9.654, 6.466, 23.212], [2.653, 2.58, 24.666], [8.987, 8.941, 20.542], [2.619, 5.478, 19.231], [9.654, 10.276, 24.729], [11.405, 5.35, 22.919], [5.964, 0.753, 18.776], [11.403, 9.129, 24.307], [2.761, 10.622, 19.516], [4.067, 1.675, 19.094], [6.154, 2.578, 24.667], [11.396, 2.625, 22.714], [9.73, 5.593, 19.42], [6.154, 5.019, 24.73], [11.394, 8.064, 20.671], [11.395, 7.876, 22.726], [9.651, 7.833, 24.687], [2.586, 9.258, 21.061], [7.902, 2.623, 22.712], [7.438, 9.495, 18.885], [9.653, 1.213, 23.197], [7.851, 2.872, 20.589], [6.156, 6.461, 23.208], [7.905, 3.872, 24.3], [11.221, 9.692, 19.48], [4.703, 9.987, 19.898], [9.966, 6.596, 21.109], [5.183, 2.072, 15.718], [4.404, 9.128, 24.304], [7.906, 5.348, 22.917], [2.655, 10.275, 24.726], [11.36, 2.951, 20.596], [6.153, 10.275, 24.727], [2.651, 7.833, 24.679], [9.656, 5.021, 24.733], [5.937, 5.258, 18.873], [4.352, 2.941, 20.566], [7.904, 9.127, 24.306], [9.272, 5.808, 17.299], [2.654, 6.462, 23.209], [7.905, 0.095, 22.912], [4.402, 7.873, 22.724], [9.569, 3.984, 20.785], [7.425, 9.656, 11.317], [7.64, 8.358, 19.961], [0.942, 8.469, 17.101], [10.216, 3.657, 14.542], [6.192, 3.019, 14.166], [10.035, 0.178, 17.338], [5.031, 10.232, 17.236], [6.397, 8.272, 20.858], [7.133, 1.829, 13.795], [2.024, 0.446, 17.508], [4.053, 0.698, 14.766], [6.549, 1.338, 12.364], [7.856, 6.936, 19.382], [8.182, 4.725, 17.152], [11.205, 1.235, 17.374], [7.251, 6.104, 13.414], [11.192, 2.234, 16.297], [3.19, 8.607, 18.437], [8.523, 3.626, 16.235], [3.077, 5.003, 15.753], [3.911, 3.718, 15.871], [6.782, 0.821, 14.886], [8.574, 2.129, 13.558], [8.54, 5.45, 13.702], [3.686, 1.782, 9.568]]}, "run_times": ["melt and quench of 2 cells with the learned potential PET-MAD, 64 runs (169 atoms): 3,320 to 8,867 s each on 4 vCPUs (AMD EPYC).", "r²SCAN relaxation, 127 runs (169 atoms): 142 to 1,340 s each on 16 vCPUs (AMD EPYC, Intel Xeon).", "HSE06 single point, 4 runs (169 atoms): 420 to 1,516 s each on 16 vCPUs (AMD EPYC, Intel Xeon)."]}